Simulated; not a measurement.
{"formula": "K4ReO5", "space_group": "I4", "property": "effective masses", "method": {"name": "r²SCAN without spin–orbit coupling or phonons, as the bare bands' conductivity masses, averaged over each edge's carriers at 300 K", "program": "The DFT code and BoltzTraP2 26.3.1"}, "notes": ["A carrier's mass is the harmonic mean over directions.", "The distance to the next band is the least at one k-point, among the states within 0.1 eV of the edge.", "A density-of-states mass is that of one band with both spins which would hold as many carriers.", "Spin–orbit coupling on its heavy atoms can change the masses markedly.", "The moments are held in their order, which a real crystal may have lost at 300 K. Another order, even of nearly the same energy, can halve or double a heavy mass.", "Coordinates of k are in the reciprocal axes of the conventional cell.", "The remaining notes are on the crystal's structure and ground state.", "The magnetic orders were compared without spin–orbit coupling, which is strong on Re, and can change which is lowest.", "r²SCAN can choose the wrong magnetic order, or give one to a crystal that really has none."], "caution": "Some of these results are doubtful; see the notes after them.", "values": {"electron_mass_mₑ": 6.9, "electron_masses_by_direction_mₑ": {"in the ab plane": 5.1, "along c": 24}, "electron_density_of_states_mass_mₑ": 11, "effective_density_of_conduction_states_at_300_K_per_cm3": 9.7e+20, "conduction_bottom_at": "zone-boundary point k = (0.5, 0.5, 0)", "distance_to_the_next_conduction_band_of_its_spin_eV": 0.0, "distance_to_the_conduction_bottom_of_the_other_spin_eV": 0.23, "hole_mass_mₑ": 18, "hole_masses_by_direction_mₑ": {"in the ab plane": 15, "along c": 38}, "hole_density_of_states_mass_mₑ": 7.8, "effective_density_of_valence_states_at_300_K_per_cm3": 5.5e+20, "valence_top_at": "Γ", "distance_to_the_next_valence_band_of_its_spin_eV": 2.48, "distance_to_the_valence_top_of_the_other_spin_eV": 2.27}, "structure": {"cell": {"a": 7.892, "c": 5.659}, "sites": [["K", "8c", 0.0945, 0.3018, 0], ["Re", "2a", 0, 0, 0.4541], ["O", "2a", 0, 0, 0.1428], ["O", "8c", 0.0742, 0.2208, 0.5418]], "relaxed_in": "r²SCAN", "starting_structure": "a calculated one from the Alexandria database"}, "ground_state": {"method": "r²SCAN", "program": "dft", "energy_above_hull_meV_per_atom": 50, "magnetic_order": "ferromagnetic"}, "notes_on_the_results": {"notes": ["The gap of these bands, 0.85 eV, is well under HSE06's, 2.13, so their edges may be other states than the real ones, or have other shapes.", "The remaining notes are on the crystal's structure and ground state.", "Without a U, the gap in r²SCAN of a compound with moments on an open d shell can be several times too narrow."], "on_the_method": {"known_error": "We have no test on magnets or on bands as narrow as its electrons' and holes', whose masses depend strongly on the functional, and whose real carriers often hop as small polarons."}}, "run_times": {"this_property": ["r²SCAN single point with band energies, 5 runs (10 atoms, 256 k-points, spin-polarised): from 10 s (bands at 50 k-points) to 70 s (bands at 96 k-points) on 16 vCPUs (Intel Xeon), summing to 3.2 min.", "r²SCAN single point with band energies (10 atoms, 256 k-points, bands at 1 k-point, spin-polarised): 22 s on 4 vCPUs (Intel Xeon).", "BoltzTraP2, band interpolation and Boltzmann transport (10 atoms, 7 bands, 394 irreducible k-points): 8 s on 4 vCPUs (Intel Xeon).", "Together these used 53 vCPU-minutes."]}}